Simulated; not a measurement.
{"formula": "Cd2Sn2Sb3P", "space_group": "C2", "property": "electronic permittivity and Born charges", "method": {"name": "HSE06 perturbation theory, with the ions held, on the structure from r²SCAN+rVV10", "program": "dft", "known_error": "In our tests of HSE06 on 19 crystals without moments, the electronic permittivity was typically 2% from the measured one, and at worst 35% too low."}, "notes": ["The structure's stability wasn't tested in HSE06."], "caution": "Some of these results are doubtful; see the notes after them.", "values": {"electronic_permittivity": null, "refractive_index": null, "principal_refractive_indices": null, "birefringence": null, "reflectance_below_the_gap": null, "electronic_polarisability_Å3_per_formula_unit": null, "electronic_permittivity_tensor": null, "born_charges_e": null}, "structure": {"cell": {"a": 13.976, "b": 6.402, "c": 6.34, "beta": 116.14}, "sites": [["Cd", "4c", 0.1145, 0, 0.841], ["Sn", "4c", 0.121, 0.4638, 0.3845], ["Sb", "2a", 0, 0.7268, 0], ["Sb", "4c", 0.2497, 0.7253, 0.758], ["P", "2b", 0, 0.2407, 0.5]], "relaxed_in": "r²SCAN+rVV10", "starting_structure": "a calculated one from the Open Quantum Materials Database"}, "ground_state": {"method": "r²SCAN+rVV10", "program": "dft", "energy_above_hull_meV_per_atom": 17, "magnetic_order": "none"}, "notes_on_the_results": {"notes": ["The numbers that follow are only as calculated, and are too unsure to count as results. The response to a field didn't converge with the k-points of our usual mesh, and no finer one was run.", "Electronic permittivity ε∞, with the ions held: 12.00 along b, and from 12.06 to 13.32 in the plane of a and c, with a mean of 12.46. Well below the gap and above the vibrations, the mean gives a refractive index of 3.530, and the birefringence is 0.186.", "Born charges in e, as means over directions: Cd +2.20, Sn +2.00 (principal values +1.83, +1.96 and +2.21), Sb1 −1.74 (principal values −2.35, −1.92 and −0.94), Sb2 −1.80 (principal values −2.37, −1.67 and −1.35), P −3.06.", "Where the gap without exact exchange is narrow or closed, as it is here, HSE06's electronic permittivity can be far off.", "Spin–orbit coupling closes the gap in r²SCAN+rVV10, so these values, which leave it out, may be far off.", "The remaining notes are on the crystal's structure and ground state.", "In r²SCAN+rVV10, a gap as narrow as this crystal's is often half the real one, or less."]}, "run_times": {"this_property": ["HSE06 single point (8 atoms, 32 k-points): 26 s on 16 vCPUs (AMD EPYC).", "HSE06 DFPT permittivity and Born charges with their ground state (8 atoms, 32 k-points): 13 min on 32 vCPUs (AMD EPYC).", "Together these used 7.2 vCPU-hours."]}}